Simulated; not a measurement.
{"material": "amorphous Al₂SiO₅", "defect": "interstitial C", "method": "These results are calculated by density functional theory, in the hybrid HSE06 unless a key names another functional. The film is modelled by 6 periodic cells, with no surface, which were chosen from 8 for a low energy, a wide gap and few dangling bonds. First the learned potential PET-MAD-S 1.6 quenched them from the melt at about 70 K/ps, with springs to keep hot anions from pairing. r²SCAN then aged each by keeping whichever of over 100 local disturbances lowered it, and r²SCAN+rVV10 relaxed it to zero stress. Plain r²SCAN then relaxed its atoms once more. Each site is a random hollow of a cell. The film only relaxes about the defect, and isn't melted or annealed with it, so an impurity that was there during growth may be bonded otherwise. The search can move the defect by a bond or more, and to another place at each charge. Our plane-wave PAW DFT code relaxed each charge at fixed volume and spin, first in r²SCAN (500 eV) from distorted starts and from the neighbouring charges' structures, and then in HSE06 (450 eV) from the best of those, at the k-point (¼, ¼, ¼), with Γ too for the band edges. Spin–orbit coupling and zero-point motion are left out. Charged cells have Kumagai and Oba's correction, and vertical levels that of Gake et al., both in our own code, with the film's dielectric constants from perturbation theory in r²SCAN, at Γ in one to three of its cells.", "known_error": "In our tests, mostly on vacancies, H and main-group guests in oxides and nitrides, a site's thermodynamic level in HSE06 moved by 0.05 eV in VASP at the same structures (root mean square), by 0.2 in a cell four times as large, and by 0.2 with 60% more starts, which moved a mean of six sites by 0.1. Most hardly moved, and a few by 1 eV or more. Those starts moved HSE06's vertical levels by 0.4 eV, and formation energies in both HSE06 and r²SCAN by 0.2, apart from two sites in Si₃N₄. Where we compared them, HSE06's gaps of such cells lay from about 1.5 eV under measured ones (SiO₂ and AlN) to about 1 over (Nb₂O₅), so whether a level near an edge is in a real film's gap isn't settled.", "check_against_measurements": "In HSE06, eleven vertical levels in amorphous oxides were 0.9 eV from measured absorption, photoemission and detrapping energies (root mean square), which misses our bar of 0.6, though an absorption also has the attraction that these leave out. The error in a change was 1.2 eV, against 2.1 for predicting none. HSE06's thermodynamic levels in two silicate glasses failed against redox potentials in melts: under 80% of pairs were in order, and changes were worse than predicting none. A melt compensates each charge and these cells don't, and the errors follow the defect's charge, by about 1 eV for each unit.", "warnings": ["Some of these results are doubtful; see the notes after them."], "definitions": "A level is the Fermi level at which two relaxed charges are equal in energy, whatever barrier lies between them. A vertical level keeps the atoms of its first charge, and has no attraction between electron and hole. Each method's edges are its own highest filled and lowest empty levels of the same cell with nothing added. They can be tail states, and they and the film's own traps can lie on the miscoordinated atoms that a fast quench leaves. U is the level at which a charge gains an electron less that at which it loses one. It is given only at sites where every carrier is on or beside the defect, and the spin on the C changes in both steps with no bond between anions made or broken, so its mean needn't be the difference of the mean levels. A carrier counts as spread if under about half of it lies in a sphere of 15 atoms' volume. So small a cell can't hold a shallow, hydrogen-like state. A state with no unpaired electron is spin-restricted. Each method has its own state of each charge, which is the lowest that it found, except that one with a spread carrier has to be 0.7 eV lower to count, and one with a carrier trapped elsewhere 0.5 eV. Charges that weren't tried can be lower, as the film itself can trap further carriers. A bond is any contact within 0.45 Å of the covalent radii's sum that no third atom bridges at over 80°. Formation energies have the Fermi level at the method's own valence edge, and exchange atoms with graphite. They leave out what the glass itself gained, where undoing the defect shows a gain. If the C held all the change, its formal valence would be the charge. An atom's spin or share is that in its Voronoi cell.", "charges_tried": ["+2", "+1", "0", "−1", "−2"], "charges_left_out_as_too_large_for_the_cell": ["+4", "+3", "−3", "−4"], "site": "6 of 6", "place_angstrom": [8.67, 9.22, 0.92], "the_host_cells_atoms_by_number_of_bonds_in_r2scan": {"Al": {"4": 16, "5": 12}, "O": {"2": 30, "3": 40}, "Si": {"4": 14}}, "structure_before_relaxing_made_from_the_r2scan_host": {"lattice_angstrom": [[10.756, -0.027, -0.294], [-0.025, 11.6, -0.233], [-0.302, -0.238, 11.063]], "positions_angstrom": {"Al1": [3.7, 5.44, 9.63], "Al2": [6.23, 11.25, 5.33], "Al3": [1.6, 9.46, 2.93], "Al4": [10.2, 5.68, 7.86], "Al5": [1.47, 8.46, 7.43], "Al6": [0.37, 2.88, 9.09], "Al7": [8.28, 5.24, 5.98], "Al8": [6.31, 8.05, 1.37], "Al9": [2.16, 4.86, 0.36], "Al10": [10.16, 1.67, 4.22], "Al11": [3.55, 9.55, 9.63], "Al12": [0.6, 6.33, 2.18], "Al13": [4.52, 2.44, 5.74], "Al14": [3.62, 1.54, 2.77], "Al15": [4.08, 5.71, 5.46], "Al16": [8.96, 6.62, -0.29], "Al17": [0.92, 7.25, 9.82], "Al18": [1.61, 6.89, 4.69], "Al19": [8.89, 1.44, 1.36], "Al20": [6.4, 11.24, 2.11], "Al21": [2.3, 0.08, 4.79], "Al22": [10.54, 3.34, 0.12], "Al23": [7.59, 9.15, 4.2], "Al24": [10.59, 11.25, 8.12], "Al25": [3.98, 10.25, 1.8], "Al26": [8.38, 6.52, 2.61], "Al27": [1.57, 1.5, 6.78], "Al28": [7.94, 3.71, 8.82], "O29": [10.15, 5.16, 5.93], "O30": [2.06, 5.95, 10.19], "O31": [6.15, 1.55, 5.4], "O32": [7.86, 4.78, 10.47], "O33": [4.34, 1.95, 10.14], "O34": [0.55, 1.34, 8.21], "O35": [8.7, 1.38, 5.02], "O36": [0.85, 1.13, 5.23], "O37": [7.33, 5.46, 1.78], "O38": [0.73, 4.38, 8.18], "O39": [0.91, 10.24, 4.43], "O40": [10.05, 0.82, 2.66], "O41": [5.68, 9.67, 1.6], "O42": [4.01, 2.84, 1.74], "O43": [4.5, 1.97, 7.45], "O44": [2.85, 10.75, 3.15], "O45": [10.93, 9.98, 6.81], "O46": [7.53, 3.79, 5.47], "O47": [6.48, 8.93, 5.52], "O48": [2.91, 9.05, 6.61], "O49": [7.57, 0.45, 1.4], "O50": [0.72, 5.58, 3.87], "O51": [8.55, 4.98, 7.77], "O52": [9.98, 6.33, 9.64], "O53": [4.97, 8.73, 10.13], "O54": [4.62, 10.82, 5.7], "O55": [7.49, 8.03, 2.77], "O56": [8.89, 5.62, 3.96], "O57": [4.78, 0.3, 2.25], "O58": [3.07, 10.34, 0.15], "O59": [0.81, 10.67, 1.45], "O60": [1.17, 3.09, 10.63], "O61": [0.91, 8.56, 0.13], "O62": [3.37, 6.75, 4.04], "O63": [2.13, 3.08, 6.52], "O64": [3.39, 4.72, 8.12], "O65": [10.51, 1.47, 0.44], "O66": [7.72, 6.84, 6.01], "O67": [2.46, 0.01, 6.62], "O68": [9.64, 6.78, 1.37], "O69": [3.65, 4.31, 11.01], "O70": [7.4, 7.72, -0.21], "O71": [4.5, 4.09, 5.25], "O72": [9.25, 9.3, 4.67], "O73": [5.19, 6.23, 9.57], "O74": [7.98, 2.1, 7.43], "O75": [9.51, 3.05, 9.51], "O76": [3.52, 1.48, 4.55], "O77": [1.89, 1.41, 2.39], "O78": [8.84, 3.21, 1.08], "O79": [2.42, 6.11, 1.73], "O80": [3.88, 10.71, 8.41], "O81": [5.09, 6.79, 6.32], "O82": [6.61, 7.99, 8.13], "O83": [2.16, 8.56, 9.12], "O84": [0.73, 8.02, 5.75], "O85": [0.52, 7.11, 8.06], "O86": [2.28, 5.75, 6.07], "O87": [10.27, 3.33, 3.86], "O88": [9.01, 0.02, 8.82], "O89": [6.41, 0.77, 9.01], "O90": [6.9, 10.75, 3.74], "O91": [5.02, 6.96, 1.79], "O92": [0.49, 4.81, 1.18], "O93": [7.39, 11.21, 6.59], "O94": [6.25, 3.36, 8.94], "O95": [0.96, 7.85, 3.17], "O96": [6.31, 3.35, 0.64], "O97": [0.62, 10.74, 9.84], "O98": [3.12, 8.65, 2.15], "Si99": [3.58, 10.49, 6.85], "Si100": [-0.05, 9.46, 5.51], "Si101": [6.43, 7.64, 6.51], "Si102": [3.56, 7.09, 2.4], "Si103": [1.43, 10.06, -0.04], "Si104": [7.59, 4.28, 0.76], "Si105": [5.33, 2.02, 8.82], "Si106": [2.13, 4.52, 7.2], "Si107": [0.58, 0.71, 1.92], "Si108": [10.25, 4.82, 4.34], "Si109": [7.6, 2.24, 5.79], "Si110": [7.7, 0.53, 8.07], "Si111": [5.96, 7.61, 9.55], "Si112": [4.73, 3.16, 0.37], "C113": [8.67, 9.22, 0.92]}}, "gap_in_hse06_ev": 5.57, "gap_in_r2scan_ev": 4.43, "levels": [{"charges": "+2/+1", "above_valence_edge_in_hse06_ev": 2.32, "below_conduction_edge_in_hse06_ev": 3.25, "above_valence_edge_in_r2scan_ev": 1.33}, {"charges": "+1/0", "above_valence_edge_in_hse06_ev": 1.66, "below_conduction_edge_in_hse06_ev": 3.91, "above_valence_edge_in_r2scan_ev": 0.87}, {"charges": "0/−1", "above_valence_edge_in_hse06_ev": 4.02, "below_conduction_edge_in_hse06_ev": 1.55, "above_valence_edge_in_r2scan_ev": 3.03}, {"charges": "−1/−2", "above_valence_edge_in_hse06_ev": 5.34, "below_conduction_edge_in_hse06_ev": 0.22, "above_valence_edge_in_r2scan_ev": 4.53}, {"charges": "+2/0", "above_valence_edge_in_hse06_ev": 1.99, "below_conduction_edge_in_hse06_ev": 3.58, "above_valence_edge_in_r2scan_ev": 1.1}], "vertical_levels": [{"from_charge": "+2", "to_charge": "+1", "above_valence_edge_in_hse06_ev": 4.86, "below_conduction_edge_in_hse06_ev": 0.71}, {"from_charge": "+1", "to_charge": "+2", "above_valence_edge_in_hse06_ev": -1.08, "below_conduction_edge_in_hse06_ev": 6.65, "notes_on_hse06": ["Here it lies within the valence band."]}, {"from_charge": "+1", "to_charge": "0", "above_valence_edge_in_hse06_ev": 3.53, "below_conduction_edge_in_hse06_ev": 2.04}, {"from_charge": "0", "to_charge": "+1", "above_valence_edge_in_hse06_ev": 0.01, "below_conduction_edge_in_hse06_ev": 5.55}, {"from_charge": "0", "to_charge": "−1", "above_valence_edge_in_hse06_ev": 5.69, "below_conduction_edge_in_hse06_ev": -0.12, "notes_on_hse06": ["Here it lies within the conduction band."]}, {"from_charge": "−1", "to_charge": "0", "above_valence_edge_in_hse06_ev": 2.17, "below_conduction_edge_in_hse06_ev": 3.4}, {"from_charge": "−1", "to_charge": "−2", "above_valence_edge_in_hse06_ev": 7.15, "below_conduction_edge_in_hse06_ev": -1.59, "notes_on_hse06": ["Here it lies within the conduction band."]}, {"from_charge": "−2", "to_charge": "−1", "above_valence_edge_in_hse06_ev": 3.34, "below_conduction_edge_in_hse06_ev": 2.23}], "u_by_charge_in_hse06_ev": {"+1": -0.67, "0": 2.37, "−1": 1.32}, "states_in_hse06": [{"charge": "+2", "unpaired_electrons": 0, "carriers": "on or beside the defect", "lowest_of_the_charges_tried_at_fermi_levels": "below 1.99 eV", "formation_energy_in_r2scan_ev": 1.65, "correction_included_in_hse06_ev": 1.02, "bonds_of_the_added_C": "O at 1.11, Si at 2.02 Å", "unpaired_electrons_tried_in_either_method": [0, 2], "starts": {"HSE06": 1, "r²SCAN": 21}, "largest_force_ev_per_angstrom": 0.011, "relaxed_positions_of_atoms_that_moved_over_0.15_angstrom": {"Al1": [3.86, 5.5, 9.58], "Al2": [6.21, 11.55, 5.29], "Al4": [10.35, 5.63, 7.79], "Al7": [8.24, 5.4, 6.12], "Al8": [5.91, 8.17, 2.91], "Al9": [2.29, 4.87, 0.27], "Al11": [3.39, 9.85, 9.62], "Al15": [3.91, 5.59, 5.29], "Al16": [9.74, 5.88, -0.14], "Al17": [1.07, 7.25, 9.77], "Al18": [1.46, 6.85, 4.78], "Al21": [2.19, 0.2, 4.6], "Al22": [10.56, 3.18, 0.14], "Al23": [7.75, 9.35, 4.22], "O30": [2.24, 6.0, 10.18], "O31": [6.11, 1.73, 5.36], "O32": [7.99, 4.7, 10.53], "O35": [8.6, 1.5, 5.01], "O38": [0.83, 4.26, 8.11], "O39": [0.76, 10.32, 4.37], "O41": [5.53, 9.58, 1.95], "O42": [3.84, 2.83, 1.6], "O44": [2.86, 10.59, 3.26], "O45": [11.07, 10.04, 6.86], "O46": [7.51, 3.97, 5.54], "O47": [6.19, 8.52, 4.75], "O49": [7.55, 0.29, 1.37], "O52": [10.29, 6.14, 9.56], "O53": [4.93, 9.14, 9.96], "O54": [4.81, 10.76, 5.8], "O55": [7.68, 8.19, 2.82], "O56": [8.84, 5.83, 3.98], "O62": [3.13, 6.74, 4.1], "O63": [2.38, 2.95, 6.57], "O66": [7.63, 7.0, 6.23], "O67": [2.5, 0.0, 6.39], "O69": [3.8, 4.37, 10.96], "O70": [8.66, 9.09, -0.79], "O71": [4.39, 4.02, 5.03], "O72": [9.22, 9.4, 5.0], "O73": [5.22, 6.57, 9.42], "O77": [1.85, 1.2, 2.63], "O80": [3.62, 10.96, 8.34], "O81": [5.0, 6.58, 6.11], "O82": [5.97, 8.47, 7.57], "O85": [0.68, 7.08, 8.02], "O86": [2.21, 5.61, 6.06], "O87": [10.09, 3.39, 3.84], "O91": [4.97, 6.85, 2.36], "O92": [0.26, 4.88, 1.02], "O98": [3.01, 8.55, 2.07], "Si101": [6.17, 7.62, 6.16], "Si102": [3.4, 7.03, 2.49], "Si106": [2.24, 4.43, 7.2], "Si107": [0.53, 0.59, 2.03], "Si108": [10.09, 4.88, 4.33], "Si109": [7.56, 2.42, 5.78], "Si111": [5.6, 8.05, 9.06], "C113": [7.72, 8.68, -1.22]}}, {"charge": "+1", "unpaired_electrons": 1, "carriers": "on or beside the defect", "formation_energy_in_r2scan_ev": 2.98, "correction_included_in_hse06_ev": 0.28, "bonds_of_the_added_C": "O at 1.18, Si at 2.00, Al at 2.22 Å", "atoms_with_most_spin": [{"atom": "C113", "spin": 0.37}, {"atom": "O70", "spin": 0.31, "from_the_added_atom_angstrom": 1.2, "bonds": "C at 1.18, Al at 2.10 Å"}, {"atom": "Si111", "spin": 0.1, "from_the_added_atom_angstrom": 2.0, "bonds": "O at 1.56, O at 1.58, O at 1.58, C at 2.00 Å"}], "other_minima": [{"uncorrected_energy_over_this_in_hse06_ev": 0.3, "unpaired_electrons": 1}], "unpaired_electrons_tried_in_either_method": [1], "starts": {"HSE06": 2, "r²SCAN": 19}, "largest_force_ev_per_angstrom": 0.021, "relaxed_positions_of_atoms_that_moved_over_0.15_angstrom": {"Al2": [6.22, 11.41, 5.28], "Al4": [10.35, 5.6, 7.81], "Al8": [6.19, 8.04, 1.62], "Al11": [3.32, 9.83, 9.6], "Al16": [9.67, 6.07, -0.11], "Al21": [2.2, 0.18, 4.63], "O30": [2.21, 6.02, 10.19], "O32": [8.03, 4.71, 10.55], "O35": [8.61, 1.5, 4.99], "O38": [0.88, 4.27, 8.13], "O42": [3.88, 2.84, 1.66], "O47": [6.41, 8.83, 5.3], "O51": [8.68, 4.92, 7.84], "O52": [10.32, 6.09, 9.58], "O53": [4.77, 9.04, 10.02], "O54": [4.73, 10.85, 5.84], "O56": [8.87, 5.73, 4.06], "O58": [2.93, 10.42, 0.19], "O63": [2.34, 2.99, 6.52], "O66": [7.78, 6.91, 6.3], "O67": [2.44, 0.0, 6.43], "O68": [9.75, 6.79, 1.53], "O70": [8.44, 7.7, -0.52], "O73": [5.17, 6.47, 9.56], "O77": [1.84, 1.23, 2.6], "O80": [3.59, 10.98, 8.38], "O82": [6.29, 8.34, 7.93], "O83": [2.05, 8.69, 9.13], "O92": [0.29, 4.93, 1.02], "O94": [6.34, 3.33, 9.07], "O97": [0.47, 10.72, 9.91], "Si106": [2.27, 4.45, 7.19], "Si111": [5.65, 7.95, 9.32], "C113": [7.31, 7.97, -0.3]}}, {"charge": "0", "unpaired_electrons": 0, "carriers": "on or beside the defect", "lowest_of_the_charges_tried_at_fermi_levels": "above 1.99 eV and below 4.02 eV", "formation_energy_in_r2scan_ev": 3.85, "bonds_of_the_added_C": "O at 1.26, Si at 1.87, Al at 2.07 Å", "unpaired_electrons_tried_in_either_method": [0, 2], "starts": {"HSE06": 1, "r²SCAN": 29}, "largest_force_ev_per_angstrom": 0.017, "relaxed_positions_of_atoms_that_moved_over_0.15_angstrom": {"Al4": [10.34, 5.59, 7.85], "Al7": [8.26, 5.35, 6.13], "Al8": [6.28, 8.05, 1.52], "Al11": [3.27, 9.86, 9.6], "Al12": [0.7, 6.21, 2.28], "Al16": [9.41, 6.36, -0.24], "Al21": [2.18, 0.2, 4.59], "O32": [7.99, 4.73, 10.54], "O35": [8.6, 1.51, 4.99], "O38": [0.86, 4.27, 8.11], "O42": [3.88, 2.85, 1.64], "O46": [7.48, 3.92, 5.56], "O47": [6.4, 8.85, 5.27], "O52": [10.34, 6.0, 9.66], "O53": [4.77, 9.2, 9.98], "O54": [4.74, 10.87, 5.91], "O56": [8.88, 5.79, 4.07], "O58": [2.89, 10.42, 0.2], "O59": [0.69, 10.59, 1.51], "O63": [2.33, 3.0, 6.51], "O66": [7.76, 6.94, 6.33], "O67": [2.42, 0.02, 6.38], "O68": [9.79, 6.65, 1.47], "O70": [8.39, 7.74, -0.64], "O73": [5.04, 6.61, 9.52], "O77": [1.84, 1.21, 2.61], "O80": [3.43, 11.04, 8.37], "O82": [6.23, 8.42, 7.89], "O83": [2.03, 8.67, 9.15], "O87": [10.13, 3.41, 3.82], "O91": [5.04, 6.92, 1.96], "O94": [6.34, 3.34, 9.06], "O97": [0.46, 10.72, 9.9], "Si103": [1.28, 10.01, -0.01], "Si106": [2.27, 4.46, 7.19], "Si111": [5.68, 8.07, 9.35], "C113": [7.2, 8.02, -0.33]}}, {"charge": "−1", "unpaired_electrons": 1, "carriers": "on or beside the defect", "lowest_of_the_charges_tried_at_fermi_levels": "above 4.02 eV and below 5.34 eV", "formation_energy_in_r2scan_ev": 6.89, "correction_included_in_hse06_ev": 0.26, "bonds_of_the_added_C": "O at 1.40, Si at 1.83, Al at 1.92 Å", "atoms_with_most_spin": [{"atom": "C113", "spin": 0.74}, {"atom": "O70", "spin": 0.14, "from_the_added_atom_angstrom": 1.4, "bonds": "C at 1.40, Al at 1.71, Al at 2.31 Å"}], "unpaired_electrons_tried_in_either_method": [1, 3], "starts": {"HSE06": 1, "r²SCAN": 27}, "largest_force_ev_per_angstrom": 0.022, "relaxed_positions_of_atoms_that_moved_over_0.15_angstrom": {"Al7": [8.22, 5.34, 6.09], "Al8": [6.18, 8.07, 1.75], "Al16": [9.21, 6.53, -0.43], "Al26": [8.36, 6.58, 2.45], "O37": [7.39, 5.25, 1.94], "O41": [5.57, 9.68, 1.79], "O47": [6.39, 9.0, 5.42], "O52": [10.3, 6.01, 9.64], "O53": [4.99, 8.87, 10.19], "O55": [7.43, 7.99, 3.03], "O56": [8.92, 5.84, 3.93], "O63": [2.27, 3.01, 6.51], "O66": [7.67, 6.93, 6.2], "O68": [9.74, 6.65, 1.32], "O70": [7.42, 7.67, 0.64], "O73": [5.16, 6.42, 9.49], "O80": [3.76, 10.79, 8.43], "O81": [5.07, 6.77, 6.12], "O82": [6.18, 8.33, 7.91], "O87": [10.14, 3.39, 3.88], "O91": [4.96, 6.89, 2.0], "O92": [0.58, 4.65, 1.25], "Si101": [6.3, 7.74, 6.42], "Si111": [5.95, 7.81, 9.43], "C113": [7.8, 7.81, -0.7]}}, {"charge": "−2", "unpaired_electrons": 0, "carriers": "on or beside the defect", "lowest_of_the_charges_tried_at_fermi_levels": "above 5.34 eV", "formation_energy_in_r2scan_ev": 11.41, "correction_included_in_hse06_ev": 1.05, "bonds_of_the_added_C": "O at 1.51, Si at 1.80, Al at 1.91, Al at 1.95 Å", "unpaired_electrons_tried_in_either_method": [0, 2], "starts": {"HSE06": 1, "r²SCAN": 25}, "largest_force_ev_per_angstrom": 0.032, "relaxed_positions_of_atoms_that_moved_over_0.15_angstrom": {"Al11": [3.43, 9.7, 9.61], "Al16": [9.08, 6.89, -0.27], "Al28": [7.97, 3.86, 8.96], "O37": [7.36, 5.23, 1.99], "O52": [10.11, 6.19, 9.68], "O53": [4.94, 9.07, 9.94], "O54": [4.68, 10.9, 5.91], "O67": [2.41, 0.05, 6.48], "O68": [9.72, 6.61, 1.46], "O70": [8.75, 8.63, -0.22], "O73": [5.0, 6.53, 9.56], "O80": [3.52, 10.96, 8.45], "O82": [6.45, 8.17, 8.03], "O92": [0.59, 4.68, 1.26], "Si111": [5.94, 7.85, 9.56], "C113": [7.45, 7.87, -0.17]}}], "notes_on_the_results": {"warnings": ["HSE06 often shares a hole between two O in silica, as at five of our six sites of Al there, where spin resonance finds it on one."]}}